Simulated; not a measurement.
{"formula": "ScHfInGa", "space_group": "P4mm", "property": "relaxed structure and formation energy", "method": {"name": "r²SCAN", "program": "dft", "known_error": "On alloys and other crystals with few anions or none in our tests, it missed measured formation enthalpies by 0.05 eV per atom and volumes by 1.5% on average. Its competing phases and elements may have used any of our builds. Put on one zero, their energies agreed within 0.13 meV per atom in nine of ten, but about one magnetic run in fifty ended in another state."}, "notes": ["A learned potential took the relaxation's first steps, and DFT finished it. No distortion of lower symmetry was looked for, except any that an order of spins or orbitals brings, so the crystal may be unstable against one.", "The values with spin–orbit coupling rest on a further run, with no atom moved and the spins started along c. All the others leave it out.", "The hull is built from a list of measured and predicted phases of these elements, in the same method. Most of those were relaxed by a learned potential and then loosely by DFT, which in a few left the potential's cell as it was.", "In our tests the cohesive energies of 22 transition metals missed by 0.4 eV per atom on average, and a compound carries its elements' errors in proportion.", "The states at the Fermi level are averaged over about 0.1 eV.", "Our list of phases has no other structure of this formula, so none was compared.", "r²SCAN can give a metal moments that are too large, or that the real one lacks, and can choose the wrong order."], "caution": "Some of these results are doubtful; see the notes after them.", "structure": {"cell": {"a": 3.068, "c": 8.496}, "sites": [["Sc", "1a", 0, 0, 0], ["Hf", "1a", 0, 0, 0.4566], ["In", "1b", 0.5, 0.5, 0.7264], ["Ga", "1b", 0.5, 0.5, 0.229]], "relaxed_in": "r²SCAN", "before_relaxation": {"source": "a calculated one from the Alexandria database", "space_group": "P4mm", "cell": {"a": 3.075, "c": 8.592}, "sites": [["Sc", "1a", 0, 0, 0], ["Hf", "1a", 0, 0, 0.4521], ["In", "1b", 0.5, 0.5, 0.7244], ["Ga", "1b", 0.5, 0.5, 0.2258]]}}, "values": {"formation_energy_eV_per_atom": -0.472, "energy_above_hull_meV_per_atom": 108, "cohesive_energy_eV_per_atom": 4.38, "band_gap_eV": 0.0, "states_at_fermi_level_per_eV_per_atom": 0.68, "unenhanced_sommerfeld_coefficient_mJ_per_K2_per_mol_of_atoms": 1.6, "density_g_per_cm3": 8.47, "volume_Å3_per_atom": 19.99, "magnetic_order": "ferromagnetic", "kind_of_order_is_decided_in_this_method": false, "net_moment_μB_per_formula_unit": 0.6, "formation_energy_with_spin_orbit_eV_per_atom": -0.474, "band_gap_with_spin_orbit_eV": 0.0, "states_at_fermi_level_with_spin_orbit_per_eV_per_atom": 0.68, "dimensions_of_bonding": 3, "is_polar": true, "nearest_neighbours_Å": {"Hf–Ga": 2.91, "Sc–Ga": 2.91, "In–In": 3.07}, "neighbours": {"Sc": "4 Ga at 2.91 Å, 4 Sc at 3.07 Å and 4 In at 3.18 Å [cuboctahedron]", "Hf": "4 Ga at 2.91 Å, 4 Hf at 3.07 Å and 4 In at 3.16 Å [cuboctahedron]", "In": "4 In at 3.07 Å, 4 Hf at 3.16 Å and 4 Sc at 3.18 Å [cuboctahedron]", "Ga": "4 Hf at 2.91 Å, 4 Sc at 2.91 Å and 4 Ga at 3.07 Å [cuboctahedron]"}, "shortest_distances_of_other_pairs_Å": {"Sc–Hf": 3.88}, "lowest_mixture_of_other_formulas": [{"formula": "HfGa", "space_group": "I4_1/amd", "share_of_atoms": 0.5, "formation_energy_eV_per_atom": -0.604, "structure_is_by_analogy": true}, {"formula": "ScIn", "space_group": "P4/mmm", "share_of_atoms": 0.5, "formation_energy_eV_per_atom": -0.556, "structure_is_from": "the Materials Project"}], "energy_above_that_mixture_meV_per_atom": 108}, "notes_on_the_results": {"notes": ["The formation energy is relative to hcp Sc (ferromagnetic in r²SCAN, unlike the real metal; the moments lower that metal by about 40 meV per Sc atom), hcp Hf, tetragonal In and α-Ga.", "The HfGa in the mixture lies 29 meV per atom below a measured form, which is in space group Pbcm (COD 1522450).", "The magnetic order is undecided, since the lowest states are too close to rank with confidence."]}, "run_times": {"relaxation_and_ground_state": ["The learned potential PET-MAD, first guess at the structure, which DFT may not use (4 atoms): 15 s on 4 vCPUs (Intel Xeon).", "r²SCAN single point, 10 runs: from 9 s (4 atoms, 600 k-points, spin-polarised, light settings) to 63 s (8 atoms, 400 k-points, spin-polarised, light settings) on 4 vCPUs, summing to 3.9 min.", "r²SCAN single point, 4 runs (spin-polarised): from 24 s (8 atoms, 1,600 k-points) to 2.2 min (16 atoms, 800 k-points) on 16 vCPUs, summing to 4.0 min.", "r²SCAN relaxation (4 atoms, 432 k-points, spin-polarised, 6 steps): 38 s on 4 vCPUs (Intel Xeon).", "r²SCAN relaxation, 7 runs (spin-polarised): from 12 s (8 atoms, 280 k-points, 6 steps) to 2.2 min (8 atoms, 1,600 k-points, 5 steps) on 16 vCPUs, summing to 6.2 min.", "r²SCAN single point, 2 runs (8 atoms, spin-polarised, light settings): 65 s (294 k-points) and 98 s (400 k-points) on 4 vCPUs (Intel Xeon).", "r²SCAN single point with band energies (4 atoms, 3,200 k-points, bands at 256 k-points, spin-polarised): 15 s on 16 vCPUs (AMD EPYC).", "r²SCAN single point with density of states (4 atoms, 2,000 k-points, spin-polarised): 12 s on 16 vCPUs (AMD EPYC).", "r²SCAN+SOC single point with density of states (4 atoms, 2,000 k-points): 48 s on 16 vCPUs (Intel Xeon).", "Together these used 3.5 vCPU-hours."]}}